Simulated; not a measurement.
{"series": "Capture at the levels of Be_Al–Zn_Al in wurtzite AlN", "what_changes": "the charge", "about": "These values are gathered from the members' own records, and the series may have further members that aren't given here. A pair of members is compared in the methods that have both. The methods disagree on it if two put it in opposite orders, each by more than any stated margin, and it's otherwise too close to tell if one is within that margin. Signs are counted likewise. A percentage is null where the mean size is within the margin. Agreement between methods doesn't show that they're right.", "quantities": [{"quantity": "the level above the valence band, in eV", "methods_and_checks": ["DFT, in supercells of 120 to 224 sites, with the screened hybrid HSE06, r²SCAN with 1/ε∞ of exact exchange (DD-r²SCAN), the middle-range hybrid HISS and plain r²SCAN. Each has its own band edges and its own curves, along the line between the two charges' minima. A small v is a vacancy. HSE06's levels passed their lab check, missing 55 measured ones, mostly in Si, Ge and GaN, by 0.13 eV on average (10% of the gap), while HISS's and r²SCAN's failed it. HSE06's differences within a host missed by 0.14 eV, nearly their own mean size, its only three in oxides were about 0.4 eV too shallow, and no gate oxide or silicon nitride was checked."], "members": [{"member": "(+1/0)", "note": "Its own record has further notes. It's outside the gap in r²SCAN. The search for starts, in HSE06 or r²SCAN, met a state well under its own lowest Be_Al–Zn_Al(+1), at this charge or another, in which the host had rearranged further or another defect had formed. That state wasn't taken as a start.", "HSE06": 0.13, "DD-r²SCAN": 0.57, "HISS": 0.43, "r²SCAN": -0.14}, {"member": "(0/-1)", "note": "Its own record has further notes.", "HSE06": 0.84, "DD-r²SCAN": 1.42, "HISS": 1.36, "r²SCAN": 0.38}, {"member": "(-1/-2)", "note": "Its own record has further notes.", "HSE06": 1.74, "DD-r²SCAN": 2.26, "HISS": 2.18, "r²SCAN": 1.33}], "agreement": {"margin": 0.03, "all methods": {"on_each_pair's_order": {"agree": 3, "disagree": 0}}, "DD-r²SCAN against HSE06": {"on_each_member's_sign": {"agree": 3, "disagree": 0}, "on_each_pair's_order": {"agree": 3, "disagree": 0}, "mean_difference": 0.513, "mean_absolute_difference_as_percent_of_the_mean_size": 56.8, "mean_absolute_difference_in_changes_between_members_as_percent_of_their_mean_size": 8.7}, "HISS against HSE06": {"on_each_member's_sign": {"agree": 3, "disagree": 0}, "on_each_pair's_order": {"agree": 3, "disagree": 0}, "mean_difference": 0.42, "mean_absolute_difference_as_percent_of_the_mean_size": 46.5, "mean_absolute_difference_in_changes_between_members_as_percent_of_their_mean_size": 13.7}, "r²SCAN against HSE06": {"on_each_pair's_order": {"agree": 3, "disagree": 0}, "mean_difference": -0.38, "mean_absolute_difference_as_percent_of_the_mean_size": 42.1, "mean_absolute_difference_in_changes_between_members_as_percent_of_their_mean_size": 11.8}}}, {"quantity": "the mean of the two charges' relaxation energies, in eV", "methods_and_checks": ["DFT, in supercells of 120 to 224 sites, with the screened hybrid HSE06, r²SCAN with 1/ε∞ of exact exchange (DD-r²SCAN), the middle-range hybrid HISS and plain r²SCAN. Each has its own band edges and its own curves, along the line between the two charges' minima. A small v is a vacancy. These missed their lab check: 20 in HSE06, mostly in GaN, were too large by 0.17 eV on average (53% of their mean), as an offset and not a factor, though changes within a host were good to 28%."], "members": [{"member": "(+1/0)", "note": "Its own record has further notes. r²SCAN's rests on an extended curve.", "HSE06": 0.53, "DD-r²SCAN": 0.66, "HISS": 0.78, "r²SCAN": 0.36}, {"member": "(0/-1)", "note": "Its own record has further notes. HSE06's, DD-r²SCAN's, HISS's and r²SCAN's rest on an extended curve. In HSE06, DD-r²SCAN and HISS Be_Al–Zn_Al(-1) changes its electronic state on the way to the conduction band, probably as its remaining hole hops to the carrier's atom.", "DD-r²SCAN": 1.09, "HISS": 1.27, "r²SCAN": 0.58}, {"member": "(-1/-2)", "note": "Its own record has further notes.", "HSE06": 0.75, "DD-r²SCAN": 0.86, "r²SCAN": 0.57}]}, {"quantity": "the classical barrier to capturing a hole, in eV, where the level is in the gap and the curves give one under 2.5", "methods_and_checks": ["DFT, in supercells of 120 to 224 sites, with the screened hybrid HSE06, r²SCAN with 1/ε∞ of exact exchange (DD-r²SCAN), the middle-range hybrid HISS and plain r²SCAN. Each has its own band edges and its own curves, along the line between the two charges' minima. A small v is a vacancy. These missed their lab check: half of 16 in HSE06 were 0.12 to 2.3 eV where the measured activation energy is under 0.09, so a high one doesn't show that the real capture is slow."], "members": [{"member": "(+1/0)", "note": "Its own record has further notes.", "HSE06": 0.07, "DD-r²SCAN": 0.0, "HISS": 0.03}, {"member": "(0/-1)", "note": "Its own record has further notes. HSE06's, DD-r²SCAN's, HISS's and r²SCAN's rest on an extended curve.", "HSE06": 0.0, "DD-r²SCAN": 0.02, "HISS": 0.0, "r²SCAN": 0.02}, {"member": "(-1/-2)", "note": "Its own record has further notes. HSE06's is 0.5 to 0.8, by where the extension begins. DD-r²SCAN's and HISS's rest on an extended curve. In HSE06 the range of the hole's barrier includes an extension from a point at which two orbitals seem to mix, which tends to be too high."}]}]}